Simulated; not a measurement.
{"property": "segregation of a dopant, solute or vacancy to a planar fault", "host": "Au", "host_structure": "fcc", "fault": "intrinsic stacking fault on (1 1 1)", "guest": "Cu on a site of Au", "series": ["Guests on sites of Au at the intrinsic stacking fault on (1 1 1) in fcc Au"], "definition": "A segregation energy is that of the cell with the guest at a site, less that with it at the reference, 13.1 Å from the fault's middle. A negative one means that the fault binds the guest.", "method": "r²SCAN in VASP 6.6.1, with plane waves and PAW, in a fixed periodic cell of 132 sites, in which the faults lie 26 Å apart and the guest 10.1 Å from its images. The learned potential PET-MAD, which knows no charge, relaxed 15 starts, with the guest or its neighbours pushed off each site. r²SCAN relaxed every atom, from each ideal site, with no shake to break a start's symmetry. It took the PAW files Au and Cu, and our own optimiser moved the atoms. Any Bader charges are critic2's, on VASP's grid, and any moments are within the PAW spheres. The plane waves had a cutoff of 370 eV, with Gaussian smearing of 0.2 eV, and energies are taken to zero width. It was relaxed on 4×4×1 k-points, and its energy is on 6×6×2. Each final structure was run with and without spin, on the coarser mesh, and the lower state kept. PBEsol and RPBE repeated the main sites as single points on r²SCAN's structures, at 370 and 370 eV. The structures were scaled by 0.989 for PBEsol and 1.017 for RPBE, which brings the pure host to that functional's own volume. There is no spin–orbit coupling, and no vibration or temperature. Neighbours are listed out to 3.56 Å, or to 1.22 times the nearest one's distance if that is more. The clean fault's and the perfect crystal's values are from smaller cells, with their own meshes and cutoffs.", "known_errors": "No segregation energy has been checked directly. The changes that they imply in an intrinsic fault's energy missed their check against four measured alloys of Cu and Ag, with 5 to 10% of solute: all fell, as measured, but the median error was 75% (8 mJ/m²), and the three of Cu fell too far. Wider or longer cells, or denser k-meshes, moved the energies of ten substitutional solutes in nonmagnetic elemental metals by 0.005 eV (5%) on average, and at most by 0.02. Larger cells weren't tried in compounds. A search with three times the starts and no symmetry changed one of 13 cases drawn at random, none of them an interstitial, by over 0.01 eV. That was Ni in TiN, by 0.06, which can leave its site in several directions. A metal's expansion is an estimate, corrected by the finer mesh's stress and a guessed stiffness, and can differ by 0.05 Å from its relaxed structure's. Any checks and tests that are quoted were made in another program, our DFT code, on like cells. On six nonmagnetic solutes in metals, the two programs' segregation energies differed on average by 0.005 eV (6%) in r²SCAN, and 0.006 (9%) in PBEsol and RPBE.", "segregation_energy_on_the_site_nearest_the_fault's_middle_eV": {"r2SCAN": 0.027, "PBEsol": 0.028, "RPBE": 0.021}, "agreement": "The methods agree on the sign. They span 0.007, or 28% of their mean size.", "lowest_site_near_the_fault": {"height_ang": -5.98, "segregation_energy_eV": {"r2SCAN": 0.001, "PBEsol": 0.001, "RPBE": 0.001}}, "sites": [{"height_ang": -1.2, "segregation_energy_eV": {"r2SCAN": 0.027, "PBEsol": 0.028, "RPBE": 0.021}, "r2SCAN": {"without_the_guest": {"stacking": "hexagonal", "neighbours_ang": "6 Au at 2.918, 3 Au at 2.926, 3 Au at 2.936"}, "neighbours_ang": "9 Au at 2.864, 3 Au at 2.883", "move_off_the_site_ang": 0.01, "bader_charge_e": 0.5, "segregation_on_the_coarser_mesh_eV": 0.027}}, {"height_ang": -3.59, "segregation_energy_eV": {"r2SCAN": 0.011, "PBEsol": 0.011, "RPBE": 0.008}, "r2SCAN": {"without_the_guest": {"stacking": "cubic", "neighbours_ang": "9 Au at 2.918, 3 Au at 2.926"}, "neighbours_ang": "3 Au at 2.857, 6 Au at 2.868, 3 Au at 2.874", "move_off_the_site_ang": 0.01, "bader_charge_e": 0.5, "segregation_on_the_coarser_mesh_eV": 0.008}}, {"height_ang": -5.98, "segregation_energy_eV": {"r2SCAN": 0.001, "PBEsol": 0.001, "RPBE": 0.001}, "r2SCAN": {"without_the_guest": {"stacking": "cubic", "neighbours_ang": "12 Au at 2.918"}, "neighbours_ang": "3 Au at 2.858, 9 Au at 2.867", "move_off_the_site_ang": 0.0, "bader_charge_e": 0.5, "segregation_on_the_coarser_mesh_eV": -0.001}}, {"height_ang": -10.74, "segregation_energy_eV": {"r2SCAN": 0.0}, "r2SCAN": {"without_the_guest": {"stacking": "cubic", "neighbours_ang": "12 Au at 2.918"}, "neighbours_ang": "3 Au at 2.857, 9 Au at 2.867", "move_off_the_site_ang": 0.01, "bader_charge_e": 0.5, "segregation_on_the_coarser_mesh_eV": 0.0}}, {"height_ang": -13.13, "role": "the reference", "stands_at_eV": 0.0, "r2SCAN": {"without_the_guest": {"stacking": "cubic", "neighbours_ang": "12 Au at 2.918"}, "neighbours_ang": "6 Au at 2.861, 6 Au at 2.868", "move_off_the_site_ang": 0.0, "bader_charge_e": 0.5}}], "change_in_the_fault's_energy_for_each_percent_of_those_sites_mJ_per_m2": {"about": "It's an estimate for dilute guests spread at random, with no segregation. One part sums the energies on the 6 atomic planes of Au nearest the fault, and is uncertain by about 0.7, from the reference alone. The other is from the fault's own stress, as each per cent changes the lattice by −0.091%, taken as alike along all axes.", "r2SCAN": 0.2, "its_parts": {"from_the_sites": 1.7, "from_the_lattice": -1.5}}, "relaxation_volume_at_the_reference_from_the_cell's_pressure_r2SCAN_ang3": -4.8, "clean_fault_r2SCAN": {"energy_mJ_per_m2": 30.9, "expansion_along_the_normal_ang": 0.04, "volume_for_each_site_ang3": 17.6}, "perfect_crystal_r2SCAN": {"space_group": "Fm-3m (225)", "unstrained_cell_to_which_the_indices_refer": {"a_ang": 4.127, "b_ang": 4.127, "c_ang": 4.127, "alpha": 90.0, "beta": 90.0, "gamma": 90.0}, "bulk_modulus_at_fixed_shape_and_sites_GPa": 155}, "structures_r2SCAN": {"about": "The atoms are those nearest the guest, in Å from it, with z along the fault's normal.", "cell_ang": [[8.754, -5.054, 0.0], [0.0, 10.108, 0.0], [0.0, 0.0, 26.255]], "at_a_height_of_-1.2_ang": ["Cu 0.000 0.000 0.000", "Au 1.433 0.827 -2.334", "Au 0.000 -1.655 -2.334", "Au -1.433 0.827 -2.334", "Au 1.428 2.484 0.007", "Au 2.865 -0.005 0.007", "Au -1.437 -2.478 0.007", "Au 1.437 -2.478 0.007", "Au -2.865 -0.005 0.007", "Au -1.428 2.484 0.007", "Au 1.435 0.828 2.360", "Au 0.000 -1.657 2.360", "Au -1.435 0.828 2.360", "Au -2.922 -1.687 -2.378", "Au 2.922 -1.687 -2.378", "Au 0.000 3.374 -2.378", "Au -2.921 -1.686 2.408", "Au 2.921 -1.686 2.408", "Au 0.000 3.373 2.408", "Au 0.000 0.000 4.785", "Au -1.456 -0.841 -4.747", "Au 0.000 1.681 -4.747", "Au 1.456 -0.841 -4.747", "Au 2.912 3.365 -2.374", "Au 4.370 0.840 -2.374", "Au -1.458 -4.205 -2.374", "Au 1.458 -4.205 -2.374", "Au -4.370 0.840 -2.374", "Au -2.912 3.365 -2.374", "Au 4.373 2.525 0.008"], "at_the_reference": ["Cu 0.000 0.000 0.000", "Au 1.433 0.827 -2.335", "Au -1.433 -0.827 2.335", "Au 1.433 -0.827 2.335", "Au 0.000 -1.654 -2.335", "Au 0.000 1.654 2.335", "Au -1.433 0.827 -2.335", "Au 1.434 2.484 0.000", "Au 2.868 0.000 0.000", "Au -1.434 -2.484 0.000", "Au 1.434 -2.484 0.000", "Au -2.868 0.000 0.000", "Au -1.434 2.484 0.000", "Au 2.920 1.686 2.377", "Au -2.920 -1.686 -2.377", "Au 0.000 -3.372 2.377", "Au 2.920 -1.686 -2.377", "Au -2.920 1.686 2.377", "Au 0.000 3.372 -2.377", "Au 1.456 0.841 4.748", "Au -1.456 -0.841 -4.748", "Au 0.000 -1.681 4.748", "Au 1.456 -0.841 -4.748", "Au -1.456 0.841 4.748", "Au 0.000 1.681 -4.748", "Au -4.370 -0.840 2.371", "Au 2.912 3.364 -2.371", "Au -2.912 -3.364 2.371", "Au 4.370 0.840 -2.371", "Au -1.457 -4.204 -2.371"]}, "run_times": ["r²SCAN relaxation of the perfect crystal, in VASP (1 atoms): 424 s on 16 vCPUs (AMD EPYC).", "r²SCAN relaxation of a fault, with single points of it and of the perfect crystal, in VASP (11 atoms): 1,993 s on 32 vCPUs (AMD EPYC).", "a search of a guest's sites and forms on the learned potential PET-MAD (132 atoms): 46 s on 16 vCPUs (AMD EPYC).", "r²SCAN runs of the wide cell without a guest, in VASP, 2 runs (132 atoms): 6,697 to 7,513 s each on 32 vCPUs (AMD EPYC).", "r²SCAN relaxation and single point of a guest at one site, in VASP, 5 runs (132 atoms): 7,632 to 9,935 s each on 32 vCPUs (AMD EPYC).", "PBEsol search for the perfect crystal's volume, in VASP (1 atoms): 59 s on 16 vCPUs (Intel Xeon).", "PBEsol single points on r²SCAN's structures, in VASP, 4 runs (132 atoms): 5,380 to 8,782 s each on 32 vCPUs (AMD EPYC, Intel Xeon).", "RPBE search for the perfect crystal's volume, in VASP (1 atoms): 77 s on 16 vCPUs (Intel Xeon).", "RPBE single points on r²SCAN's structures, in VASP, 4 runs (132 atoms): 5,677 to 9,993 s each on 32 vCPUs (AMD EPYC)."]}